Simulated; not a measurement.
{"formula": "Ca3Al2", "space_group": "P4_2/mnm", "property": "Bader charges", "method": {"name": "r²SCAN, with Bader's analysis of the density", "program": "our DFT code", "known_error": "In our tests on over 100 crystals, our DFT code's and VASP's mean charges of an element differed by 0.01 e in the median, and by about 0.3 e at most, in perchlorates, where our DFT code's match a calculation with all the electrons."}, "notes": ["Sites are numbered by element in the order of the structure's list, and are given only where an element's atoms differ by 0.05 e or more.", "A Bader charge is not an oxidation state: in a salt it's usually smaller, and in an alloy it also counts how the atoms share the space.", "Our own script averages the atoms' charges, and gives any maximum of the density on a bond between two like atoms of a non-metal or metalloid to those atoms.", "Electrons between the atoms, as in an electride, count as an atom's unless the density has a maximum there."], "caution": "The crystal's structure or ground state is in some doubt; see the notes after the results.", "structure": {"cell": {"a": 8.626, "c": 7.762}, "sites": [["Ca", "4d", 0, 0.5, 0.25], ["Ca", "4f", 0.1517, 0.1517, 0], ["Ca", "4g", 0.2916, 0.7084, 0], ["Al", "8j", 0.3864, 0.3864, 0.1833]], "relaxed_in": "r²SCAN", "starting_structure": "a calculated one from the Alexandria database"}, "values": {"mean_charges_e": {"Ca": 1.15, "Al": -1.72}, "charges_of_unlike_sites_e": {"Ca1": 0.94, "Ca2": 1.27, "Ca3": 1.24}, "mean_basin_volumes_Å3": {"Ca": 19.1, "Al": 43.5}}, "ground_state": {"method": "r²SCAN", "program": "our DFT code", "energy_above_hull_meV_per_atom": 18, "magnetic_order": "ferromagnetic", "kind_of_order_is_decided_in_this_method": false}, "notes_on_the_results": {"notes": ["The remaining notes are on the crystal's structure and ground state.", "The magnetic order is undecided, since a rougher run with opposed spins, which are slight within the atomic spheres, ended near or below parallel spins and wasn't followed up. DFT often gives a metal weak moments that the real one lacks, so this one's may not be real."]}, "run_times": {"this_property": ["Our DFT code, r²SCAN single point with Bader charges, 2 runs (20 atoms, 160 k-points, spin-polarised): 48 to 66 s each on 16 vCPUs (AMD EPYC)."]}}